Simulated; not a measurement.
{"formula": "Ti4VRh3", "space_group": "I4/mmm", "property": "electron–phonon coupling and superconductivity", "method": {"name": "Harmonic phonons and their coupling to the electrons by linear response in r²SCAN, without spin–orbit coupling, and then the isotropic Eliashberg equations, with an assumed μ* of 0.13, the conventional value (arXiv:cond-mat/9604124), which we take at the phonons' root mean square energy", "program": "dft", "known_error": "In our tests on 39 superconductors it gave 0.3 to 5.5 times the measured transition temperature, and typically 1.3 times, on 20 its λ was typically 1.5 times the value inferred from experiment, and a few metals that hardly superconduct, or don't, got transitions of up to 12 K."}, "notes": ["The mesh of phonons stands for a supercell 11 Å wide. The electrons' smearing of 0.4 eV, with which the phonons were calculated, can hide a weak charge-density wave. For the sums over the Fermi surface, the phonons and their coupling were interpolated onto a much denser mesh.", "A transition temperature of zero means that none was found down to 0.1 K."], "caution": "Some of these results are doubtful; see the notes after them.", "structure": {"cell": {"a": 4.355, "c": 12.296}, "sites": [["Ti", "8g", 0, 0.5, 0.1222], ["V", "2a", 0, 0, 0], ["Rh", "2b", 0, 0, 0.5], ["Rh", "4e", 0, 0, 0.2514]], "relaxed_in": "r²SCAN", "starting_structure": "a guess, made by putting other elements into another crystal's structure, and relaxing or resizing it with learned potentials"}, "values": {"electron_phonon_coupling_lambda": 0.16, "lambda_by_the_element_that_moves": {"Ti": 0.07, "V": 0.02, "Rh": 0.07}, "three_lowest_branches_share_of_lambda_percent": 22, "most_strongly_coupled_share_of_the_zone_that_gives_half_of_lambda_percent": 31, "superconducting_temperature_K": 0.0, "superconducting_temperature_at_other_mu_star_K": {"0.10": 0, "0.16": 0}, "superconducting_temperature_anisotropic_K": 0.0, "sommerfeld_coefficient_with_phonon_enhancement_mJ_per_K2_per_mol_of_formula_units": 6.9, "states_of_both_spins_at_fermi_level_per_eV_per_atom": 0.32, "plasma_energy_eV": 2.4, "root_mean_square_fermi_speed_1e6_m_per_s": 0.32, "coupling_weighted_logarithmic_mean_phonon_energy_meV": 21, "coupling_weighted_root_mean_square_phonon_energy_meV": 24, "lambda_times_mean_square_phonon_energy_meV2": 89, "phonon_energy_below_which_half_of_lambda_lies_meV": 21, "highest_phonon_energy_meV": 42}, "ground_state": {"method": "r²SCAN", "program": "dft", "energy_above_hull_meV_per_atom": 0, "magnetic_order": "none"}, "notes_on_the_results": {"notes": ["The density of states is averaged over much less than 0.1 eV, and a mean over that range differs from it.", "With an eighth of the points on the mesh for the Fermi surface, λ comes out 1% higher. The density of states on the mesh for the Fermi surface is 5% below the converged one, so λ is probably about as much too low. The figure that is given for the states at the Fermi level is the converged one, and not the mesh's. The phonons' own mesh wasn't refined. The phonons were calculated directly at none of the wavevectors that would double the primitive cell, so an instability there could be missed."]}, "run_times": {"this_property": ["r²SCAN single point, 2 runs (8 atoms): 6 s (72 k-points) and 19 s (800 k-points) on 4 vCPUs (Intel Xeon).", "r²SCAN relaxation (8 atoms, 400 k-points, 4 steps): 23 s on 4 vCPUs (Intel Xeon).", "r²SCAN DFPT electron–phonon coupling with its ground state, Boltzmann resistivity and Eliashberg equations (8 atoms, 243 k-points, 9-point q-mesh, 4,608-point fine k- and q-mesh): 23 min on 60 vCPUs (Intel Xeon).", "Together these used 23 vCPU-hours."]}}